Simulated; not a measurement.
{"formula": "BaSbTe2F", "space_group": "P4/nmm", "property": "band gap under pressure", "method": {"name": "r²SCAN+rVV10, from cells of slightly less and more volume with the shape and atoms relaxed, at 0 K", "program": "dft", "known_error": "In our tests of r²SCAN on nine mostly stiff crystals without moments, the gap's dE/d ln V was on average 1.0 eV from the measured one and its dE/dP 7 meV per GPa, though a soft crystal's error per GPa can be many times that."}, "notes": ["The remaining notes are on the crystal's structure and ground state.", "The ground state's two gaps alone don't show whether spin–orbit coupling has inverted the bands.", "Without spin–orbit coupling, a narrow gap in r²SCAN+rVV10 of a compound of Sb, Te, Hg or Tl can be too wide as well as too narrow.", "With spin–orbit coupling a gap in r²SCAN+rVV10 is usually too narrow, unless the bands are inverted, so it needn't be nearer the real one than the gap without."], "caution": "Some of these results are doubtful; see the notes after them.", "values": {"gap_slope_with_pressure_meV_per_GPa": -29.1, "gap_slope_with_log_volume_eV": 1.2, "least_direct_gap_slope_with_log_volume_eV": 1.2, "hydrostatic_bulk_modulus_GPa": 41.0}, "structure": {"origin_choice": 2, "cell": {"a": 4.387, "c": 15.736}, "sites": [["Ba", "2c", 0.25, 0.25, 0.0946], ["Sb", "2c", 0.25, 0.25, 0.6269], ["Te", "2c", 0.25, 0.25, 0.3991], ["Te", "2c", 0.25, 0.25, 0.8018], ["F", "2a", 0.75, 0.25, 0]], "relaxed_in": "r²SCAN+rVV10", "starting_structure": "a guess, made by putting other elements into a structure that a learned potential had relaxed, and scaling its cell"}, "ground_state": {"method": "r²SCAN+rVV10", "program": "dft", "energy_above_hull_meV_per_atom": 39, "band_gap_eV": 0.21, "band_gap_with_spin_orbit_eV": 0.07, "magnetic_order": "none"}, "notes_on_the_results": {"notes": ["With 1% less and more volume (steps of 0.01 in ln V), and the shape and atoms relaxed, the pressure changes by +0.42 and −0.40 GPa, which is a bulk modulus of 41.0 GPa. Each 1% of volume changes a by 0.24% and c by 0.51%.", "The r²SCAN+rVV10 gap changes by −12 meV when squeezed and by +12 meV when stretched, so dE/d ln V is 1.20 eV and dE/dP is −29.1 meV per GPa.", "The gap stays direct, so the least direct gap has nearly the same slope.", "Its elastic constants didn't settle whether the structure is mechanically stable, and these results are for it with its symmetry kept.", "Spin–orbit coupling more than halves the gap in r²SCAN+rVV10, so these values, which leave it out, may be far off."]}, "run_times": {"this_property": ["r²SCAN+rVV10 relaxation in a fixed cell, 5 runs (10 atoms, 144 k-points): from 7 s (1 step) to 16 s (5 steps) on 16 vCPUs (AMD EPYC), summing to 55 s.", "r²SCAN+rVV10 single point with band energies, 3 runs (10 atoms, 72 k-points, bands at 64 k-points): 9 to 10 s each on 16 vCPUs (AMD EPYC), summing to 28 s.", "Together these used 22 vCPU-minutes."]}}